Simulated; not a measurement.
{"formula": "Li4Cr3Sn2V3O16", "space_group": "P1", "property": "orbital make-up of the electronic states", "method": {"name": "r²SCAN+U (U = 1 eV on Cr and 1 eV on V), with Löwdin's projections of the states", "program": "our DFT code", "known_error": "In our tests on eleven compounds of Cr to Ni, VASP's U, which acts on other orbitals than our DFT code's, gave the d states 1 to 9 points more of the valence edge, in one made the lowest empty state another band's, and moved the d states' centre up by up to 0.4 eV and the anion's p down by up to 0.6 in the five where those were compared, while another choice of orbitals often changes a share by 10 to 60% of itself."}, "notes": ["Our DFT code projects the states on free atoms' orbitals, made orthogonal by Löwdin's method, and our own script averages over energy, so counts and shares are approximate.", "A shell's centre is the mean energy of the middle 80% of its filled states, over all its element's atoms, and its marks are the means around their 10% and 90% points. Its count includes its share of the bonds, so a formally empty shell has one too.", "What a shell has below the lowest energy that is counted, as in the 2s bands of N, O and F, is left out, so its count can be short.", "Energies are from the valence-band top, and states are counted down to −12 eV, or −17 for Sn 5s. A shell may have gaps between its marks, so its centre is a mean and needn't be a level. Weight in a distant band can pull a mark far out, and the centre too.", "The U lowers the filled states of the shell that it acts on and raises the empty ones, so these figures depend on its size.", "The shares of the highest filled and the lowest empty state are means over any states that are degenerate with them. Those within 0.3 eV can differ, since a flatter band nearby can outweigh that state.", "The rest of the states lies in shells that aren't named, such as most elements' outer s, or in no orbital, as between the atoms. Most metals' empty p shells aren't projected on, so their neighbours' counts and shares take in part of that weight.", "These states are calculated without spin–orbit coupling, which would split Sn 5p.", "The remaining notes are on the crystal's structure and ground state.", "In our tests on oxides, the gap in r²SCAN with a U missed measured ones by 0.5 eV on average, and was about as often too wide as too narrow.", "r²SCAN+U can choose the wrong magnetic order, or give one to a crystal that really has none."], "caution": "The crystal's structure or ground state is in some doubt; see the notes after the results.", "structure": {"cell": {"a": 5.83, "b": 5.876, "c": 9.65, "alpha": 89.8, "beta": 89.55, "gamma": 60.12}, "sites": [["Li", "1a", 0, 0, 0], ["Li", "1a", -0.0008, 1.0006, 0.502], ["Li", "1a", 0.343, 0.3315, 0.1004], ["Li", "1a", 0.6751, 0.6682, 0.5983], ["Cr", "1a", 0.1732, 0.1698, 0.7806], ["Cr", "1a", 0.3433, 0.8297, 0.2815], ["Cr", "1a", 0.8337, 0.34, 0.281], ["Sn", "1a", 0.3321, 0.3339, 0.5013], ["Sn", "1a", 0.6693, 0.6631, 0.003], ["V", "1a", 0.1761, 0.656, 0.783], ["V", "1a", 0.6565, 0.1766, 0.7753], ["V", "1a", 0.8326, 0.829, 0.2752], ["O", "1a", 0.0388, 0.4809, 0.6575], ["O", "1a", 0.1619, 0.6809, 0.396], ["O", "1a", 0.1616, 0.1586, 0.395], ["O", "1a", 0.3254, 0.8348, 0.8921], ["O", "1a", 0.3628, 0.3109, 0.8914], ["O", "1a", 0.4909, 0.0348, 0.6549], ["O", "1a", 0.4934, 0.4804, 0.6539], ["O", "1a", 0.5205, 0.5181, 0.1581], ["O", "1a", 0.5256, 0.9652, 0.1563], ["O", "1a", 0.6818, 0.6769, 0.3863], ["O", "1a", 0.6811, 0.1603, 0.3934], ["O", "1a", 0.8438, 0.3183, 0.8967], ["O", "1a", 0.8465, 0.8321, 0.8925], ["O", "1a", 0.9729, 0.521, 0.1569], ["O", "1a", 0.9898, 0.0099, 0.6884], ["O", "1a", 0.9981, 0.9934, 0.1869]], "relaxed_in": "r²SCAN+U (U = 1 eV on Cr and 1 eV on V)", "starting_structure": "a calculated one from the Materials Project"}, "values": {"filled_shells": {"Cr 3d": {"electrons_per_atom": 4.1, "centre_eV": -2.84, "lower_mark_eV": -5.9, "upper_mark_eV": -1.0}, "Sn 5s": {"electrons_per_atom": 0.7, "centre_eV": -7.68, "lower_mark_eV": -8.2, "upper_mark_eV": -3.8}, "Sn 5p": {"electrons_per_atom": 0.9, "centre_eV": -5.45, "lower_mark_eV": -6.5, "upper_mark_eV": -3.1}, "V 3d": {"electrons_per_atom": 3.0, "centre_eV": -3.35, "lower_mark_eV": -6.1, "upper_mark_eV": -0.1}, "O 2p": {"electrons_per_atom": 5.0, "centre_eV": -4.05, "lower_mark_eV": -6.2, "upper_mark_eV": -2.2}}, "shares_within_0.3_eV_of_the_valence_band_top_percent": {"V 3d": 76, "O 2p": 19, "Cr 3d": 2, "the rest": 2}, "shares_within_0.3_eV_of_the_conduction_band_bottom_percent": {"V 3d": 78, "O 2p": 15, "Cr 3d": 4, "the rest": 2}, "shares_of_the_highest_filled_state_percent": {"V 3d": 76, "O 2p": 21, "Cr 3d": 1, "the rest": 1}, "shares_of_the_lowest_empty_state_percent": {"V 3d": 77, "O 2p": 14, "Cr 3d": 6, "the rest": 2}}, "ground_state": {"method": "r²SCAN+U", "program": "our DFT code", "energy_above_hull_meV_per_atom": 10, "magnetic_order": "antiferromagnetic"}, "notes_on_the_results": {"notes": ["The remaining notes are on the crystal's structure and ground state.", "The electrons with a U may settle in several states, and this is the lowest that a search found in this cell."]}, "run_times": {"this_property": ["Our DFT code, r²SCAN+U single point with density of states (56 atoms, 45 k-points, 360-point k-mesh for the density of states, spin-polarised): 45 min on 16 vCPUs (Intel Xeon)."]}}